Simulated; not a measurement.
{"formula": "CuBr", "space_group": "F-43m", "property": "Raman spectrum", "method": {"name": "harmonic modes at Γ, from force constants, Born charges and Raman tensors by perturbation theory in r²SCAN, with Placzek's formula for a powder's areas at 532 nm and 300 K, off resonance", "program": "The DFT code, with our own scripts for the modes, their symmetries and their areas", "known_error": "In our tests on 40 insulators, half of 110 measured Raman lines were met within 1.4%, and nine in ten within 7%; the line of largest area was the one that is measured strongest in 8 of 10 crystals (whose spectra we took from memory), and no efficiency was set against a measured one."}, "notes": ["Copper's filled 3d levels lie too high in r²SCAN, which often makes the gap far too narrow, so the electrons' response may be several times too large.", "Stability away from Γ wasn't calculated.", "The remaining notes are on the crystal's structure and ground state.", "Another structure of this formula, one from Alexandria in space group I4/m, lies 42 meV per atom below the crystal.", "A real form can lie above another if it is made at high pressure or temperature. DFT can also misrank two forms, as r²SCAN puts rutile above anatase, and hcp Co above bcc.", "r²SCAN binds monovalent Cu in halides too weakly against divalent Cu and the metal, by 0.3 to 0.5 eV for each Cu atom in our tests against measurement. So it makes the real CuCl, CuBr and CuI unstable, and halides with less Cu too stable.", "r²SCAN puts Cu's and Ag's filled d levels too high, so such a compound's gap is typically 1 to 2 eV too narrow, and can close."], "caution": "Some of these results are doubtful; see the notes after them.", "values": {"lines_allowed_by_symmetry": 1, "strongest_line_cm-1": 132, "strongest_line_percent_of_area": 100, "strongest_line_efficiency_1e-9_per_cm_per_sr": 1400, "total_efficiency_1e-9_per_cm_per_sr": 1400, "lines": [{"frequency_cm-1": 132, "symmetry": "T2", "area_percent_of_strongest": 100, "kinetic_energy_and_motion": "Cu 56%, Br 44%"}], "optical_modes_by_where_symmetry_allows_them": {"Raman and infrared": "T2"}, "mean_electronic_permittivity": 5.08}, "measured": ["The measured highest Raman-active phonon that isn't an LO mode is 138 cm⁻¹, at 80 K, by Raman scattering, on a single crystal (Vardeny and Brafman, Physical Review B, 1980).", "A measured frequency includes anharmonicity, which a harmonic one leaves out, and a mode that the measurement doesn't see can lie higher.", "Measured: electronic permittivity 4.08 (square of refractive index).", "Measured: electronic permittivity 4.4 (optical dielectric constant).", "Measured: electronic permittivity 4.062."], "structure": {"cell": {"a": 5.655}, "sites": [["Cu", "4a", 0, 0, 0], ["Br", "4c", 0.25, 0.25, 0.25]], "relaxed_in": "r²SCAN", "starting_structure": "a measured one from the Crystallography Open Database"}, "ground_state": {"method": "r²SCAN", "program": "dft", "energy_above_hull_meV_per_atom": 48, "magnetic_order": "none"}, "notes_on_the_results": {"notes": ["With a least direct gap of only 0.90 eV in r²SCAN, the Raman strengths are rough, and in our test a gap of 1.2 eV gave ZnO the wrong strongest line. They grow fast as a gap narrows, so any error in the gap shows in them, and a laser of 2.33 eV that is near the real gap, or above it, gives other strengths, by resonance.", "Polar modes are given at their transverse frequencies, with only the Raman area that is scattered within about 15 cm⁻¹ of those. Their longitudinal and oblique waves scatter at other frequencies, up to 158 cm⁻¹, and are left out of the lines, the total and the shares."]}, "run_times": {"this_property": ["r²SCAN DFPT Γ-point phonons, permittivity and Born charges with their ground state (2 atoms, 8×8×8 k-mesh, 11×11×11 k-mesh for the density and further k-points of its own for the field's response): 11 s on 4 vCPUs (AMD EPYC 9R45).", "r²SCAN DFPT Raman tensors and χ⁽²⁾ with their ground state (2 atoms, 6×6×6 k-mesh, 12×12×12 k-mesh for the density and further k-points of its own for the field's response): 36 s on 16 vCPUs (AMD EPYC).", "Together these used 10 vCPU-minutes."]}}